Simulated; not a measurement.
{"material": "amorphous Ni₅₅Zr₂₆N₁₀W₉", "family": "amorphous metals", "design": {"base": "Ni", "second": "N", "second_percent": 10, "third": "W", "third_percent": 9, "fourth": "Zr", "fourth_percent": 26}, "nominal_atomic_percent": {"N": 10.0, "Ni": 55.0, "W": 9.0, "Zr": 26.0}, "method": "The learned potential PET-MAD-S 1.6 cooled 6 melts of about 100 atoms (starting temperature 3500 to 4200 K) at 77 to 92 K/ps, with its pressure corrected to DFT's, to 45% of their starting temperature, and then to 300 K in a few ps. r²SCAN then relaxed each glass's atoms and volume at 0 K. Where there is nitrogen, springs keep its atoms from pairing while a cell is hot, so a real melt might lose that nitrogen as gas. So fast a quench leaves more disorder than a real glass has, and the composition may really crystallise or unmix. VASP then calculated the cells in r²SCAN at one k-point, without spin. A cell counts as relaxed if no force is over 0.15 eV/Å. A learned potential proposes how the ions follow a strain, and directions in which it slides are pinned. That can leave one cell's modulus a fifth too high. The moduli are Voigt's averages, an upper bound. Neighbours are counted within the mean of their solid-angle shells (but within 0.4 Å of the sum of their covalent radii for a pair with N), and their means are over the atoms. The mean bond length is over all those pairs. The check against measurements used each kind of bond's median instead, and not this mean. In the list of neighbours alone, the pairs of W and Zr with any metal are instead counted up to the first minimum in each pair's radial distribution function, pooled over our metallic glasses: 3.42 Å for Ni–W, 3.74 Å for Ni–Zr, 3.74 Å for W–W, 4.02 Å for W–Zr and 4.18 Å for Zr–Zr. Those minima are broad, and cutoffs that were 0.1 Å shorter would lower the count around W by 3% and Zr by 3%. The longest of those pairs needn't touch. Of the pairs that lie beyond the solid-angle shells, 31% are of two metal atoms that are bonded to the same N atom, and so are second neighbours, as in a nitride. The solid-angle shells leave out a large atom's furthest neighbours, so the mean coordination number is under this list's average of 12.6, and the mean bond length is shorter than it would be over this list's pairs. Counts up to those minima weren't in the check against measurements. The formation energy is from the elements' crystals and molecules, whose runs had their own cutoff and k-meshes, with no correction.", "check_against_measurements": {"summary": "Against measurements on amorphous metals, this method's mean error, and its root-mean-square error in a change, were: density 3% high and 9% (31 cases); Young's modulus 9% low and 17% (58 cases, and 2 with no value). Over amorphous materials of all sorts, they were 1% high and 2% for 50 bond lengths, and 1% high and 13% for 53 coordination numbers. No formation energy or thermal conductivity was compared. Magnetisations were compared almost only for alloys rich in Fe, Co and Ni. The spins start parallel, so a dilute alloy can keep a moment here and really be no ferromagnet, as Co₄₅Y₅₅ did, with 0.12 T.", "properties": {"density": {"bar": "missed, with an error in a change of 9%, against a bar of 5.5% and 80% for predicting no change", "least_change_taken_as_resolved": "10%"}, "Young's modulus": {"bar": "missed, with an error in a change of 17% (20% among films), against a bar of 11% and 81% for predicting no change", "least_change_taken_as_resolved": "22%"}}}, "density_g_per_cm3": {"mean": 9.027, "standard_error": 0.016, "cells": 6}, "youngs_modulus_gpa": null, "mean_coordination": {"mean": 10.977, "standard_error": 0.086, "cells": 6}, "mean_bond_length_angstrom": {"mean": 2.681, "standard_error": 0.004, "cells": 6}, "formation_energy_ev_per_atom": {"mean": -0.376, "standard_error": 0.004, "cells": 6}, "reuss_lower_bound_on_youngs_modulus_gpa": null, "neighbours": {"N": {"Ni": {"number": 0.983, "median_distance_angstrom": 1.992}, "W": {"number": 0.433, "median_distance_angstrom": 2.047}, "Zr": {"number": 4.033, "median_distance_angstrom": 2.229}}, "Ni": {"N": {"number": 0.179, "median_distance_angstrom": 1.992}, "Ni": {"number": 5.921, "median_distance_angstrom": 2.529}, "W": {"number": 1.306, "median_distance_angstrom": 2.578}, "Zr": {"number": 4.091, "median_distance_angstrom": 2.788}}, "W": {"N": {"number": 0.481, "median_distance_angstrom": 2.047}, "Ni": {"number": 7.981, "median_distance_angstrom": 2.578}, "W": {"number": 1.704, "median_distance_angstrom": 2.749}, "Zr": {"number": 4.056, "median_distance_angstrom": 3.239}}, "Zr": {"N": {"number": 1.551, "median_distance_angstrom": 2.229}, "Ni": {"number": 8.654, "median_distance_angstrom": 2.788}, "W": {"number": 1.404, "median_distance_angstrom": 3.239}, "Zr": {"number": 5.59, "median_distance_angstrom": 3.381}}}, "notes_on_the_results": {"why_null": "Values of youngs_modulus_gpa and reuss_lower_bound_on_youngs_modulus_gpa that aren't known to be sound are left out."}, "run_times": ["melt and quench on the learned potential PET-MAD-S 1.6, 6 runs (100 atoms): 5,855 to 8,616 s each on 4 vCPUs (AMD EPYC, Intel Xeon).", "r²SCAN relaxation in VASP, 6 runs (100 atoms): 1,794 to 5,336 s each on 16 vCPUs (AMD EPYC, Intel Xeon).", "r²SCAN elastic constants in VASP, 6 runs (100 atoms): 2,021 to 3,223 s each on 16 vCPUs (AMD EPYC, Intel Xeon)."]}